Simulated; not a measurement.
{"formula": "Sr2OsO5", "space_group": "Pnma", "property": "altermagnetism and spin splitting", "method": {"name": "r²SCAN", "program": "dft", "known_error": "Its classing of a given order agreed with a second analysis for all 137 antiferromagnets in our tests, so it is as sure as the calculated order and structure."}, "notes": ["These values belong to the calculated collinear order, which may well not be the real one, and another order would have others.", "In the calculated order, spins are opposed in half of the Os–Os pairs at 3.94 Å and in all at 5.42 Å. The real crystal's pattern can be another.", "The values leave out spin–orbit coupling.", "The remaining notes are on the crystal's structure and ground state.", "The ground state's band edges weren't searched for again with spin–orbit coupling, so its gap with that may be too wide. The ground state's two gaps alone don't show whether spin–orbit coupling has inverted the bands.", "The magnetic orders were compared without spin–orbit coupling, which is strong on Os, and can change which is lowest.", "r²SCAN can choose the wrong magnetic order, or give one to a crystal that really has none."], "caution": "The crystal's structure or ground state is in some doubt; see the notes after the results.", "values": {"is_altermagnet": false, "largest_spin_moment_within_a_sphere_μB": 0.69, "best_other_order_less_best_altermagnet_meV_per_magnetic_atom": -41}, "structure": {"cell": {"a": 7.198, "b": 5.419, "c": 11.087}, "sites": [["Sr", "4c", 0.0121, 0.25, 0.219], ["Sr", "4c", 0.3396, 0.25, 0.9169], ["Os", "4c", 0.3253, 0.25, 0.561], ["O", "4a", 0, 0, 0], ["O", "4c", 0.2151, 0.25, 0.3969], ["O", "4c", 0.4618, 0.25, 0.7064], ["O", "8d", 0.1678, 0.0019, 0.611]], "relaxed_in": "r²SCAN", "starting_structure": "a calculated one from the Materials Cloud three-dimensional crystals database, as copied in the data set Massive Atomic Diversity"}, "ground_state": {"method": "r²SCAN", "program": "dft", "energy_above_hull_meV_per_atom": 18, "magnetic_order": "antiferromagnetic"}, "notes_on_the_results": {"notes": ["It isn't an altermagnet, since a translation takes one spin's atoms to the other's, which makes the two spins' bands the same at every k-point. Of the orders that were searched, the best altermagnet lies 41 meV per Os higher. That compares the best order of each sort on the structure and k-points of the search's rougher runs, and so leaves out what each gains by relaxing.", "The remaining notes are on the crystal's structure and ground state.", "The crystal lies 18 meV per atom above another structure of this formula, one from our own calculations in space group C2/m.", "In its magnetic order, a distortion strains the crystal by up to 0.2% and shifts atoms by up to 0.06 Å, which is averaged out in the structure that is given.", "Without a U, the gap in r²SCAN of a compound with moments on an open d shell can be several times too narrow."]}}